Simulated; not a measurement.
{"formula": "PN2H", "space_group": "P2_12_12_1", "property": "Seebeck coefficient against doping and temperature", "of": {"carriers": "holes"}, "method": {"name": "Boltzmann equation at a constant relaxation time, on HSE06's bands with spin–orbit coupling, as our own script fitted them to its levels and r²SCAN's", "program": "The DFT code and BoltzTraP2 26.3.1", "known_error": "In our only tests with gaps over 1 eV in r²SCAN, on three oxides and TiCoSb, whose gaps reach 2.2 eV, it fell short of all 14 measured coefficients, typically by a third."}, "notes": ["BoltzTraP2 interpolated the bands from 138 k-points that symmetry leaves distinct, and misses further points near the edges by about 1 meV.", "Each mass is that of one parabolic band with as many holes and the same conductivity or Seebeck coefficient.", "The values without an axis are for grains of all orientations side by side.", "While one sign of carrier conducts, the coefficient depends on how the relaxation time changes with energy, and not on its length. The second set of values has scattering in proportion to the density of states, which in doped crystals missed measurements by more, nearly always falling short, and sometimes had the wrong sign.", "The highest power factor is sought among the dopings of 10¹⁷ to 10²¹ per cm³ that give the coefficient the carriers' own sign, and leave the Fermi level within 0.5 eV of the gap.", "Doping only moves the Fermi level in the static crystal's bands, which is crude at 10²¹ per cm³. Phonon drag and polarons are left out, and whether the crystal can be so doped or so heated isn't calculated.", "The remaining notes are on the crystal's structure and ground state.", "The gap in r²SCAN is typically 20 to 30% too narrow, by our tests."], "structure": {"cell": {"a": 4.682, "b": 4.697, "c": 7.045}, "sites": [["P", "4a", 0.0191, 0.2395, 0.3849], ["N", "4a", 0.1473, 0.4827, 0.2359], ["N", "4a", 0.2134, 0.8986, 0.9894], ["H", "4a", 0.1467, 0.5492, 0.6944]], "relaxed_in": "r²SCAN", "starting_structure": "a calculated one from the Materials Project"}, "values": {"net_doping_per_cm3": [1e+18, 1e+19, 1e+20, 1e+21], "seebeck_coefficient_microvolt_per_K": {"300 K": [538, 341, 158, 45], "600 K": [631, 433, 241, 89], "900 K": [692, 494, 299, 132]}, "seebeck_coefficient_with_scattering_by_density_of_states_microvolt_per_K": {"300 K": [485, 290, 115, 14], "600 K": [573, 376, 185, 33], "900 K": [625, 427, 233, 59]}, "seebeck_coefficient_by_axis_microvolt_per_K": {"a": {"300 K": [545, 348, 165, 50], "600 K": [642, 444, 251, 98], "900 K": [704, 506, 311, 143]}, "b": {"300 K": [536, 339, 156, 41], "600 K": [626, 429, 236, 84], "900 K": [689, 491, 297, 135]}, "c": {"300 K": [536, 339, 156, 43], "600 K": [627, 430, 237, 85], "900 K": [686, 488, 293, 125]}}, "conductivity_over_relaxation_time_1e18_per_ohm_m_s": {"300 K": [0.02, 0.2, 2.0, 16], "600 K": [0.018, 0.18, 1.8, 15], "900 K": [0.016, 0.16, 1.5, 13]}, "conductivity_over_relaxation_time_by_axis_1e18_per_ohm_m_s": {"a": {"300 K": [0.015, 0.15, 1.5, 14], "600 K": [0.014, 0.14, 1.4, 13], "900 K": [0.013, 0.13, 1.3, 11]}, "b": {"300 K": [0.014, 0.14, 1.4, 10], "600 K": [0.013, 0.13, 1.2, 9.5], "900 K": [0.011, 0.11, 1.0, 8.3]}, "c": {"300 K": [0.032, 0.32, 3.0, 23], "600 K": [0.028, 0.28, 2.7, 21], "900 K": [0.024, 0.24, 2.3, 18]}}, "fermi_level_below_the_valence_band_top_eV": {"300 K": [-0.1, -0.04, 0.04, 0.22], "600 K": [-0.25, -0.13, 0.0, 0.2], "900 K": [-0.44, -0.26, -0.07, 0.17]}, "conductivity_mass_in_electron_masses": {"300 K": [1.4, 1.4, 1.4, 1.8], "600 K": [1.5, 1.5, 1.6, 1.9], "900 K": [1.8, 1.8, 1.8, 2.3]}, "seebeck_mass_in_electron_masses": {"300 K": [1.4, 1.4, 1.4, 1.5], "600 K": [1.4, 1.5, 1.5, 1.6], "900 K": [1.5, 1.5, 1.6, 1.7]}, "highest_power_factor_over_relaxation_time_1e10_W_per_m_K2_s": {"300 K": 5.0, "600 K": 13, "900 K": 22}, "doping_at_that_power_factor_per_cm3": {"300 K": 1e+20, "600 K": 4e+20, "900 K": 8e+20}, "seebeck_coefficient_at_that_power_factor_microvolt_per_K": {"300 K": 138, "600 K": 145, "900 K": 146}, "gap_of_these_bands_eV": 6.27}, "ground_state": {"method": "r²SCAN", "program": "dft", "energy_above_hull_meV_per_atom": 0, "magnetic_order": "none"}, "notes_on_the_results": {"notes": ["The bands are r²SCAN's, corrected by a fit to HSE06's own levels at 62 k-points. Near the edges the fit misses a point that is left out of it by about 1 meV, on average.", "The bands have a gap of 6.27 eV, against a gap of 5.40 eV in r²SCAN with spin–orbit coupling.", "Within 0.3 eV of their top, the valence bands have maxima at Γ (one valley)."]}, "run_times": {"this_property": ["r²SCAN+SOC single point with band energies, 4 runs (16 atoms, 72 k-points): from 7 s (bands at 14 k-points) to 15 s (bands at 70 k-points) on 16 vCPUs (AMD EPYC), summing to 46 s.", "Gaussian-process model of a hybrid's correction to the bands, 3 runs: 1 to 2 s each on 4 vCPUs (Intel Xeon), summing to 5 s.", "HSE06+SOC single point with band energies, 2 runs (16 atoms, 32 k-points, light settings): 81 s (bands at 20 k-points) and 2.0 min (bands at 28 k-points) on 16 vCPUs (AMD EPYC).", "BoltzTraP2, band interpolation and Boltzmann transport (16 atoms, 16 bands, 138 irreducible k-points): 6 s on 4 vCPUs (Intel Xeon).", "BoltzTraP2, band interpolation and search for valleys (16 atoms, 16 bands, 138 irreducible k-points): 3 s on 4 vCPUs (Intel Xeon).", "Together these used 67 vCPU-minutes."]}}